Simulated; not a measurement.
{"formula": "NbMoIr2", "space_group": "P4/mmm", "property": "electric field gradients and quadrupole couplings", "method": {"name": "r²SCAN", "program": "dft", "known_error": "These runs use's own PAW data, which differ from the ground state's."}, "notes": ["The gradients are for atoms at rest. Vzz is the tensor's principal value of largest size. A coupling is the size of eQVzz/h, for the isotope's tabulated quadrupole moment Q (Stone, IAEA, INDC(NDS)-0833, 2021).", "Spin–orbit coupling is left out, which can move the gradients at and beside Ir. In our tests it moved some heavy elements' by next to nothing, and Bi's in Bi₂Se₃ by over half."], "caution": "Some of these results are doubtful; see the notes after them.", "values": {"sites": {"Nb": {"Vzz_1e21_V_per_m2": null}, "Mo": {"Vzz_1e21_V_per_m2": 1.0, "asymmetry": 0.0, "isotope": "95Mo", "quadrupole_coupling_size_MHz": 0.532, "highest_NQR_line_MHz": 0.16}, "Ir": {"Vzz_1e21_V_per_m2": 3.27, "asymmetry": 0.64, "Vzz_axis": "along c", "isotope": "191Ir", "quadrupole_coupling_size_MHz": 64.6, "highest_NQR_line_MHz": 34.4}}}, "structure": {"cell": {"a": 3.956, "c": 3.902}, "sites": [["Nb", "1a", 0, 0, 0], ["Mo", "1c", 0.5, 0.5, 0], ["Ir", "2e", 0, 0.5, 0.5]], "relaxed_in": "r²SCAN", "starting_structure": "a calculated one from the Alexandria database"}, "ground_state": {"method": "r²SCAN", "program": "dft", "energy_above_hull_meV_per_atom": 28, "magnetic_order": "none"}, "notes_on_the_results": {"notes": ["In 10²¹ V/m², Vzz comes out as −0.21 (asymmetry 0.00) at Nb. That isn't given as a value, since it changes much with the k-points.", "By Löwdin's projections in the DFT code, Ir's d orbitals hold 7.88 electrons, and dxy + dx²−y² − (dxz + dyz)/2 − dz² is +0.01, with z along the axis of Vzz. These counts move charge from anions to cations, so they compare only between sites with like neighbours, and to about 0.03 electron. A positive imbalance makes Vzz more positive, but uneven p orbitals, which aren't counted, often outweigh it.", "The gradient at Ir is less sure than the known error says.", "At Mo, a coarser mesh of k-points may change the gradient by up to a quarter, or by 0.04 × 10²¹ V/m² where it is small."]}, "run_times": {"this_property": ["r²SCAN single point with electric field gradients (4 atoms, 15,680 k-points): 57 s on 4 vCPUs (Intel Xeon).", "r²SCAN single point with electric field gradients on a coarser k-mesh as a check (4 atoms, 6,300 k-points): 53 s on 4 vCPUs (Intel Xeon).", "r²SCAN single point (4 atoms, 3,528 k-points): 21 s on 4 vCPUs (AMD EPYC).", "Together these used 8.7 vCPU-minutes."]}}